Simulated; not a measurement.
{"formula": "NdEr3S6", "space_group": "P2_1/m", "property": "relaxed structure and formation energy", "method": {"name": "r²SCAN", "program": "our DFT code", "known_error": "On compounds of trivalent lanthanides with 4f in the core in our tests, it missed measured volumes by 1.5% and five formation enthalpies by 0.1 eV per atom on average. Its competing phases and elements may have used any of our builds. Put on one zero, their energies agreed within 0.13 meV per atom in nine of ten, but about one magnetic run in fifty ended in another state."}, "notes": ["A learned potential took the relaxation's first steps, and DFT finished it. No distortion of lower symmetry was looked for, except any that an order of spins or orbitals brings, so the crystal may be unstable against one.", "The hull is built from a list of measured and predicted phases of these elements, in the same method. Most of those were relaxed by a learned potential and then loosely by DFT, which in a few left the potential's cell as it was.", "A label such as Er1 counts that element's sites, in the structure's order.", "The formation energy is relative to double hcp Nd, hcp Er (taken without spin, though weak 5d moments would lower that metal by about 20 meV per atom in r²SCAN with 4f frozen) and orthorhombic S₈.", "Our list of phases has no other structure of this formula, so none was compared.", "Nd and Er are calculated as trivalent, with their 4f electrons held in the core, so those moments and levels are left out. Their PAW files are pslibrary's, regenerated with an added f projector that was set by agreement with VASP.", "Holding 4f in the core leaves false steps in formation energy from one lanthanide to the next. The energy above the hull mostly cancels these steps. A frozen 4f shell overstates the lanthanides' contraction. In our r²SCAN tests against measured cells, insulators' volumes were typically 2% too large with Pr or Nd and 1 to 2% too small with Dy to Tm, against 0.5% too large with Y, La or Lu.", "The gap in r²SCAN is typically 20 to 30% too narrow, by our tests."], "structure": {"cell": {"a": 10.992, "b": 3.952, "c": 11.262, "beta": 108.85}, "sites": [["Nd", "2e", 0.0492, 0.25, 0.1952], ["Er", "2e", 0.1614, 0.25, 0.5868], ["Er", "2e", 0.4412, 0.25, 0.3328], ["Er", "2e", 0.6801, 0.25, 0.0019], ["S", "2e", 0.1186, 0.25, 0.9635], ["S", "2e", 0.3944, 0.25, 0.5584], ["S", "2e", 0.4777, 0.25, 0.1117], ["S", "2e", 0.7343, 0.25, 0.7719], ["S", "2e", 0.8027, 0.25, 0.2513], ["S", "2e", 0.9182, 0.25, 0.5932]], "relaxed_in": "r²SCAN", "before_relaxation": {"source": "a calculated one from the Materials Project", "space_group": "P2_1/m", "cell": {"a": 10.987, "b": 3.951, "c": 11.254, "beta": 108.84}, "sites": [["Nd", "2e", 0.0486, 0.25, 0.1948], ["Er", "2e", 0.1615, 0.25, 0.5869], ["Er", "2e", 0.4405, 0.25, 0.3329], ["Er", "2e", 0.6795, 0.25, 0.0019], ["S", "2e", 0.1189, 0.25, 0.9635], ["S", "2e", 0.395, 0.25, 0.5592], ["S", "2e", 0.4777, 0.25, 0.1122], ["S", "2e", 0.7349, 0.25, 0.7724], ["S", "2e", 0.8028, 0.25, 0.2513], ["S", "2e", 0.9182, 0.25, 0.5931]]}}, "values": {"formation_energy_eV_per_atom": -2.419, "energy_above_hull_meV_per_atom": 0, "band_gap_eV": 1.33, "gap_is_direct": true, "least_direct_gap_eV": 1.33, "density_g_per_cm3": 6.01, "volume_Å3_per_atom": 23.15, "magnetic_order_without_4f_moments": "none", "dimensions_of_bonding": 3, "is_polar": false, "nearest_neighbours_Å": {"Er–S": 2.63, "Nd–S": 2.89}, "neighbours": {"Nd": "8 S at 2.89 to 3.03 Å", "Er1 and Er2": "6 S at 2.63 to 2.76 Å [ErS₆ octahedron, angles 83 to 98°]", "Er3": "7 S at 2.67 to 2.90 Å", "S1": "3 Nd (2 at 2.89 and 1 at 2.95 Å) and 2 Er at 2.90 Å", "S2 and S3": "4 Er at 2.65 to 2.87 Å", "S4": "3 Er (2 at 2.75 and 1 at 2.84 Å) and 2 Nd at 3.02 Å", "S5": "3 Er (2 at 2.63 and 1 at 2.69 Å) and 1 Nd at 2.97 Å", "S6": "3 Er (1 at 2.70 and 2 at 2.76 Å) and 2 Nd at 3.03 Å"}, "shortest_distances_of_other_pairs_Å": {"Nd–Er": 3.94, "Nd–Nd": 3.95, "Er–Er": 3.95}, "lowest_mixture_of_other_formulas": [{"formula": "Er2S3", "space_group": "Ia-3", "share_of_atoms": 0.5, "formation_energy_eV_per_atom": -2.407, "structure_is_by_analogy": true}, {"formula": "NdErS3", "space_group": "Cmcm", "share_of_atoms": 0.5, "formation_energy_eV_per_atom": -2.412, "structure_is_by_analogy": true}], "energy_above_that_mixture_meV_per_atom": -10}, "notes_on_the_results": {"notes": ["Through its 8 S, Nd shares faces with 2 Nd and 1 Er, edges with 2 Nd and 6 Er, and corners with 6 Er. Through its 6 S, Er1 shares edges with 3 Nd and 4 Er, and corners with 2 Nd and 5 Er (Er–S–Er 118 to 129°). Through its 6 S, Er2 shares edges with 1 Nd and 6 Er, and corners with 2 Nd and 4 Er (Er–S–Er 118 to 141°). Through its 7 S, Er3 shares a face with 1 Nd, edges with 2 Nd and 6 Er, and corners with 2 Nd and 3 Er.", "The Er₂S₃ in the mixture lies 11 meV per atom below a measured form, which is in space group P2_1/m (COD 1526828).", "The relaxed crystal is itself among the listed phases, one from the Materials Project, and the Materials Project or the COD lists a sample in its space group.", "No moments survive from a start with parallel spins.", "The band gap is direct, at Γ."]}, "run_times": {"relaxation_and_ground_state": ["The learned potential PET-OMat, first guess at the structure, which DFT may not use (20 atoms): 14 s on 4 vCPUs (AMD EPYC).", "Our DFT code, r²SCAN single point (20 atoms, 24 k-points, spin-polarised): 27 s on 4 vCPUs (AMD EPYC).", "Our DFT code, r²SCAN single point (20 atoms, 90 k-points): 9 s on 16 vCPUs (AMD EPYC).", "Our DFT code, r²SCAN relaxation (20 atoms, 24 k-points, 6 steps): 11 s on 16 vCPUs (AMD EPYC).", "Our DFT code, r²SCAN single point with band energies (20 atoms, 24 k-points, bands at 57 k-points): 17 s on 16 vCPUs (AMD EPYC).", "Our DFT code, r²SCAN single point with band energies (20 atoms, 24 k-points, bands at 5 k-points): 15 s on 4 vCPUs (AMD EPYC).", "Together these used 14 vCPU-minutes."]}}